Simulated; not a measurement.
{"formula": "Ba3Y2H2O5", "space_group": "Imm2", "property": "band gap under pressure", "method": {"name": "r²SCAN, from cells of slightly less and more volume with the shape and atoms relaxed, at 0 K", "program": "dft", "known_error": "In our tests of r²SCAN on nine mostly stiff crystals without moments, the gap's dE/d ln V was on average 1.0 eV from the measured one and its dE/dP 7 meV per GPa, though a soft crystal's error per GPa can be many times that."}, "notes": ["The remaining notes are on the crystal's structure and ground state.", "The gap in r²SCAN is typically 20 to 30% too narrow, by our tests."], "caution": "Some of these results are doubtful; see the notes after them.", "structure": {"cell": {"a": 4.42, "b": 22.841, "c": 4.407}, "sites": [["Ba", "2a", 0, 0, 0], ["Ba", "4d", 0, 0.1738, 0.0647], ["Y", "4d", 0, 0.4058, 0.0597], ["O", "2b", 0, 0.5, 0.1093], ["O", "4d", 0, 0.1042, 0.5728], ["O", "4d", 0, 0.3927, 0.5632], ["H", "4d", 0, 0.2969, 0.0619]], "relaxed_in": "r²SCAN", "starting_structure": "a guess, made by putting other elements into another crystal's structure, and relaxing or resizing it with learned potentials"}, "values": {"gap_slope_with_pressure_meV_per_GPa": 5.0, "gap_slope_with_log_volume_eV": -0.33, "least_direct_gap_slope_with_log_volume_eV": 0.04, "hydrostatic_bulk_modulus_GPa": 65.2}, "ground_state": {"method": "r²SCAN", "program": "dft", "energy_above_hull_meV_per_atom": 4, "band_gap_eV": 4.06, "magnetic_order": "none"}, "notes_on_the_results": {"notes": ["With 2% less and more volume (steps of 0.02 in ln V), and the shape and atoms relaxed, the pressure changes by +1.38 and −1.22 GPa, which is a bulk modulus of 65.2 GPa. Each 1% of volume changes a by 0.24%, b by 0.51% and c by 0.25%.", "The r²SCAN gap changes by +7 meV when squeezed and by −6 meV when stretched, so dE/d ln V is −0.33 eV and dE/dP is 5.0 meV per GPa.", "The least direct gap changes by +3 meV when squeezed and by +5 meV when stretched, so its dE/d ln V is 0.04 eV and its dE/dP is −0.7 meV per GPa. The two sides differ, so that slope is rough.", "A slope of under 1 eV in the volume is within the method's error, so even its sign is unsure."]}, "run_times": {"this_property": ["r²SCAN relaxation in a fixed cell, 8 runs (12 atoms, 200 k-points): from 13 s (2 steps) to 29 s (6 steps) on 16 vCPUs (Intel Xeon), summing to 2.8 min.", "r²SCAN single point with band energies, 3 runs (12 atoms, bands at 41 k-points): from 14 s (49 k-points) to 19 s (35 k-points) on 4 vCPUs (Intel Xeon), summing to 47 s.", "Together these used 47 vCPU-minutes."]}}